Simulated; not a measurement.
{"formula": "Ce2SeCl2F2", "space_group": "R-3m", "property": "orbital make-up of the electronic states", "method": {"name": "r²SCAN+rVV10, with Löwdin's projections of the states", "program": "our DFT code", "known_error": "In our tests on 61 crystals, our DFT code and VASP agreed within 0.05 eV on a centre and 1 point on a share nine times in ten, but another choice of orbitals often changes a share by 10 to 60% of itself, and typically moves a centre by 0.1 eV, or by 0.3 for an early metal's d and 0.7 for a metal's p."}, "notes": ["Our DFT code projects the states on free atoms' orbitals, made orthogonal by Löwdin's method, and our own script averages over energy, so counts and shares are approximate.", "A shell's centre is the mean energy of the middle 80% of its filled states, over all its element's atoms, and its marks are the means around their 10% and 90% points. Its count includes its share of the bonds, so a formally empty shell has one too.", "What a shell has below the lowest energy that is counted, as in the 2s bands of N, O and F, is left out, so its count can be short.", "Energies are from the valence-band top, and states are counted down to −12 eV. A shell may have gaps between its marks, so its centre is a mean and needn't be a level. Weight in a distant band can pull a mark far out, and the centre too.", "The shares of the highest filled and the lowest empty state are means over any states that are degenerate with them. Those within 0.3 eV can differ, since a flatter band nearby can outweigh that state.", "Most metals' empty p shells aren't projected on, so their neighbours' counts and shares take in part of that weight.", "The d shell of Ce is wide enough to take in part of the neighbours' states, so its weight in the filled states can be too high.", "These states are calculated without spin–orbit coupling, which would split Ce 4f and Se 4p.", "The remaining notes are on the crystal's structure and ground state.", "r²SCAN leaves the 4f electron of trivalent Ce at the Fermi level, which can make an insulator a metal. A partly filled 4f shell has several states in r²SCAN, and a calculation can end in one that is up to 0.1 eV per atom above the lowest.", "r²SCAN+rVV10 can choose the wrong magnetic order, or give one to a crystal that really has none."], "caution": "The crystal's structure or ground state is in some doubt; see the notes after the results.", "values": {"filled_shells": {"Ce 5d": {"electrons_per_atom": 1.2, "centre_eV": -4.51, "lower_mark_eV": -7.0, "upper_mark_eV": -2.1}, "Ce 4f": {"electrons_per_atom": 1.2, "centre_eV": -0.26, "lower_mark_eV": -3.4, "upper_mark_eV": 0.0}, "Se 4p": {"electrons_per_atom": 4.7, "centre_eV": -2.3, "lower_mark_eV": -3.4, "upper_mark_eV": -1.7}, "Cl 3p": {"electrons_per_atom": 5.4, "centre_eV": -3.71, "lower_mark_eV": -4.5, "upper_mark_eV": -3.2}, "F 2p": {"electrons_per_atom": 5.4, "centre_eV": -6.47, "lower_mark_eV": -7.0, "upper_mark_eV": -5.1}}, "shares_within_0.3_eV_of_the_valence_band_top_percent": {"Ce 4f": 98, "Se 4p": 1}, "shares_within_0.3_eV_of_the_conduction_band_bottom_percent": {"Ce 4f": 98, "Ce 5d": 1}, "shares_of_the_highest_filled_state_percent": {"Ce 4f": 97, "Se 4p": 1, "Cl 3p": 1, "F 2p": 1}, "shares_of_the_lowest_empty_state_percent": {"Ce 4f": 98, "Ce 5d": 1, "Cl 3p": 1}}, "structure": {"cell": {"a": 4.145, "c": 31.083}, "sites": [["Ce", "6c", 0, 0, 0.2671], ["Se", "3a", 0, 0, 0], ["Cl", "6c", 0, 0, 0.1219], ["F", "6c", 0, 0, 0.4]], "relaxed_in": "r²SCAN+rVV10", "starting_structure": "a calculated one, made by putting other elements into a structure from the Materials Project or the Crystallography Open Database and relaxing it with the learned potential PET-OMat"}, "ground_state": {"method": "r²SCAN+rVV10", "program": "our DFT code", "energy_above_hull_meV_per_atom": 20, "magnetic_order": "antiferromagnetic", "kind_of_order_is_decided_in_this_method": false}, "notes_on_the_results": {"notes": ["The remaining notes are on the crystal's structure and ground state.", "The magnetic order is undecided, since the states that were compared may fill their orbitals differently.", "Beside the open 4f shell of trivalent Ce, the gap in r²SCAN+rVV10 usually opens at the 4f levels, and one of this size was typically a third of HSE06's in our tests."]}, "run_times": {"this_property": ["Our DFT code, r²SCAN+rVV10 single point with density of states (28 atoms, 60 k-points, 336-point k-mesh for the density of states, spin-polarised): 10 min on 16 vCPUs (Intel Xeon)."]}}